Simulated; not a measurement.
{"formula": "Mn2VGa", "space_group": "Fm-3m", "property": "surface energy and work function", "of": {"face": "(1 1 1)", "terminations": ["V, with Mn at 0.87 Å beneath it as cut", "Mn, with Ga at 0.87 Å beneath it as cut"]}, "method": {"name": "r²SCAN on a slab", "program": "dft", "known_error": "In our r²SCAN tests on four faces of Fe and Ni, work functions were 0.25 to 1.0 eV too low, and Fe's mean surface energy matched measurement; other magnets' are untested."}, "notes": ["The slab was started in the crystal's magnetic order, and no other was tried at the face.", "The surface stress is rough: in our test on one face of a metal, it went from 0.8 to 1.9 N/m with the mesh and the thickness.", "The moments are sizes, for each element's outermost atoms, however deep those lie. Each is within a sphere whose radius is about 0.4 of its atom's shortest bond, so a change in that bond at the face changes the value by that alone.", "The cut breaks 25.2 Mn–V (2.62 Å), 18.9 Mn–Mn (3.03 Å), 18.9 V–Ga (3.03 Å) and 12.6 Mn–Ga (2.62 Å) bonds per nm², for the two new faces together.", "The slab's two sides differ, so its energy and stress are their means, and any pair of numbers is in the order of the terminations.", "The slab is bare and stoichiometric. A learned potential (PET-OMat) chose its cut and starting positions, from which r²SCAN relaxed it, with its middle held. A reconstruction may have been missed, and no other thickness was tried.", "The remaining notes are on the crystal's structure and ground state.", "r²SCAN can give a metal moments that are too large, or that the real one lacks, and can choose the wrong order.", "r²SCAN's large moments on Mn made several metals' volumes over 5% too large in our tests."], "structure": {"cell": {"a": 6.052}, "sites": [["Mn", "8c", 0.25, 0.25, 0.25], ["V", "4a", 0, 0, 0], ["Ga", "4b", 0.5, 0.5, 0.5]], "relaxed_in": "r²SCAN", "starting_structure": "a calculated one from the Materials Project", "slab": {"atoms": 12, "thickness_A": 10.5, "surface_cell": {"a": 4.28, "b": 4.28, "gamma": 120.0}}}, "values": {"mean_surface_energy_J_per_m2": 2.06, "work_function_eV": [3.8, 3.29], "mean_tensile_surface_stress_averaged_over_directions_N_per_m": 0.8, "outer_atoms_move_out_from_slab_middle_A": [{"V": -0.14}, {"Mn": -0.06}], "moment_within_spheres_of_topmost_atoms_μB": [{"V": 2.39, "Mn": 3.28}, {"V": 2.01, "Mn": 3.92}], "their_moment_within_spheres_in_the_crystal_μB": [{"V": 2.01, "Mn": 3.38}, {"V": 2.01, "Mn": 3.38}]}, "ground_state": {"method": "r²SCAN", "program": "dft", "energy_above_hull_meV_per_atom": 0, "magnetic_order": "ferrimagnetic"}, "notes_on_the_results": {"notes": ["Another cut of this face gives 1.98 J/m², as the mean of its two sides."]}, "run_times": {"this_property": ["The learned potential PET-OMat, first guess at the structure, which DFT may not use (4 atoms): 11 s on 4 vCPUs (AMD EPYC).", "The learned potential PET-OMat, screening and relaxations of candidate slabs, 3 runs (at most 96 atoms): from 22 s (1 face) to 90 s (8 faces) on 16 vCPUs (AMD EPYC), summing to 2.3 min.", "r²SCAN relaxation in a fixed cell, 4 runs (spin-polarised, cell with vacuum): from 21 s (12 atoms, 81 k-points, 5 steps) to 2.2 min (24 atoms, 45 k-points, 6 steps) on 16 vCPUs (AMD EPYC), summing to 3.5 min.", "r²SCAN single point, 5 runs (spin-polarised): from 27 s (12 atoms, 169 k-points, cell with vacuum) to 2.5 min (24 atoms, 104 k-points, cell with vacuum) on 16 vCPUs (AMD EPYC), summing to 5.9 min.", "r²SCAN single point, 3 runs (4 atoms, spin-polarised): from 59 s (3,211 k-points) to 98 s (3,627 k-points) on 4 vCPUs (AMD EPYC), summing to 3.8 min.", "Together these used 3.4 vCPU-hours.", "These runs were for 4 cuts of its faces together."]}}